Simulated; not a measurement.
{"fragment": "Si2H6", "formula": "Si2H6", "covered_by": "O*, 15 in the cell, or 13.5 a nm²", "face": "Mo(321)", "about": "Part of a network of reactions for the thermal atomic layer deposition of Mo on itself. The slab was cut from the crystal at rev-vdW-DF2's lattice (a = 3.149 Å), and is 8.2 Å thick, with its lowest 45% of atoms held. It has narrow (110) terraces, between close-packed steps. In rev-vdW-DF2's tests of this slab with Cl, CO and an adatom, a finer k-mesh than the energies' moved an energy of adsorption by up to 0.02 eV (0.9%), a wider cell (where the site was the same) by 0.010 eV (0.5%), and more held layers by 0.007 eV (0.4%), where the percentages are of those energies' mean size.", "method": "Plane-wave PAW DFT in our DFT code. rev-vdW-DF2 made the structures and vibrations, from starts that learned potentials proposed, and r²SCAN+rVV10, optB88-vdW and RPBE are single points on those structures. optB88-vdW is close kin to rev-vdW-DF2, so their agreement shows little. RPBE has no dispersion, so it binds large fragments too weakly, to the slab and to each other. A star marks what is adsorbed. Energies are electronic, with no zero-point energy unless they say so. PET-MAD ran with D3 dispersion. The slab is Mo66, with its lowest 30 atoms held, in a cell of 1.11 nm² by 27.5 Å, with a dipole correction. Its k-mesh is 2×2 shifted for structures and 3×3 for energies, which are extrapolated from a Gaussian smearing of 0.2 eV. Each energy had a search for lower electronic states. rev-vdW-DF2's also tested for a magnet, and the other methods have spin only where it found one. In a bond or a structure the slab's atoms are marked (s) and the layer's (l), and z is from the slab's highest atom under the layer alone. Atoms count as bonded within 1.22 times the sum of their covalent radii plus 0.1 Å, and hollows of different stacking aren't told apart. Wavenumbers are with the slab held still, so by the reduced mass the stretch of a bond to one of its atoms is too low, by up to about half where that atom is much the lighter. The layer is held still too, so the stretch of a heavy atom's bond to one of its light atoms can be several times too low. The layer's copies are spectators, and whatever the equation names is added to them. Every structure has that same count, which stay whole on the slab but are arranged anew, and its energy is taken against the layer alone, as its own search arranged it, which needn't be the lowest way. What is added can squeeze the spectators into the rest of a small cell, which can cost more than on a wide face at this coverage. Only a metal atom that is added, bare or in a complex, may bond to spectators, and not if one of its ligands is their like. Any other bond to one counts as another species, and so as another step. Whether such a layer would form, or last at a process's temperature, isn't tested here.", "the_layer_alone_in_rev-vdW-DF2": {"copies_by_their_bonds": {"O to 3 Mo": 7, "O to 4 Mo": 5, "O to 2 Mo": 3}}, "known_errors": ["Against 9 binding energies of H, O and small molecules on Ru, Rh and Ir, derived from measurements, the mean absolute error was 0.33 eV (29% of the mean size) in rev-vdW-DF2, 0.49 (43%) in r²SCAN+rVV10, 0.33 (29%) in optB88-vdW and 0.29 (25%) in RPBE. In rev-vdW-DF2, all of them were too strong. RPBE's error is mostly that of NH₃ and two alkanes, which it binds too weakly or not at all. In rev-vdW-DF2, 7 differences between them of over 0.2 eV (0.61 on average) were 25% off, and 100% had the right sign. So rev-vdW-DF2 missed our pass mark (0.2 eV and 25%, with differences under 50% off and 85% right in sign). Trends between faces are barely tested. No measured case had a halogen, a precursor or a large ligand, or was on Mo or a compound.", "That check is of clean faces. Among spectators only two values were checked, water's binding among O on Ru and CO's barrier to burning among O on Rh (with 0.44 of a layer, against the measured 0.5), and the mean absolute error was 0.18 eV (20% of the mean size) in rev-vdW-DF2, 0.33 (37%) in r²SCAN+rVV10, 0.18 (21%) in optB88-vdW and 0.27 (30%) in RPBE. These are too few for a pass.", "A lower arrangement may exist. A fragment that is no step's reactant has seldom had such a start.", "Of 161 random states and tops on covered faces, a search twice as long from another seed found one lower by over 0.1 eV for 29 (18%), by 1.12 eV at most, and only a higher one for 25. It found one for 1 of the 2 that had none.", "In 14 random cases with no spin in the narrower cells, VASP's r²SCAN+rVV10 gave the saddles' heights over their two ends within 0.008 eV of this program's on average (1.0% of their mean size), and 0.04 eV at worst."], "search": "The learned potential PET-MAD relaxed 56 starts, and then 48 changes to the lowest. The starts brought the free molecule down onto the layer or into a hole in it, so a lower form may lie behind a barrier. One more had DFT's state on the clean face, held while the spectators settled. Some were set aside, as it broke up (9 starts). Another learned potential relaxed the lowest again. DFT relaxed 7 of the proposed structures.", "reaction": "Si2H6(g) → Si2H6*", "in_rev-vdW-DF2": {"bonded": "Si to 1 Mo; H to 1 Mo", "bonded_on_the_clean_face": "Si to 3 Mo; H to 1 Mo (×2); Si to 1 Mo; H to 2 Mo", "bonds_to_the_slab_Å": {"Si1–Mo(s)": [3.05], "H4–Mo(s)": [1.94]}, "own_bonds_Å": {"Si1–H2": 1.49, "Si1–H3": 1.5, "Si1–H4": 1.6, "Si1–Si5": 2.35, "Si5–H6": 1.49, "Si5–H7": 1.49, "Si5–H8": 1.49}, "bader_charge_e": 0.13, "bader_charges_e": {"Si1": 1.55, "H2": -0.61, "H3": -0.63, "H4": -0.61, "Si5": 2.28, "H6": -0.64, "H7": -0.61, "H8": -0.61}, "work_function_eV": {"the_layer_alone": 6.08, "with_it": 5.27}, "wavenumbers_cm-1": "35 54 62 83 140 188 297 405 428 448 584 613 755 830 888 908 914 1128 1619 2132 2160 2182 2185 2201", "to_the_nearest_spectators_Å": ["H8–O(l) 2.82", "H4–O(l) 2.88", "H4–O(l) 2.99"], "structure_Å": "Si1 0.00 0.00 2.71; H2 -1.28 -0.19 3.44; H3 0.76 -1.29 2.67; H4 -0.62 0.27 1.26; Si5 1.28 1.92 3.15; H6 1.37 2.02 4.64; H7 0.57 3.09 2.58; H8 2.63 1.71 2.56; Mo(s) -0.02 -0.82 -0.23; O(l) 4.50 1.66 0.45; O(l) -0.57 2.64 -0.37; O(l) -3.44 -0.23 0.42"}, "notes": ["Si2H6* is bound differently on the clean face (Si to 3 Mo; H to 1 Mo (×2); Si to 1 Mo; H to 2 Mo), so the two faces' values are of unlike states."], "doubts": ["Some of these results are doubtful; see the notes after them."], "notes_on_the_results": {"doubts": ["In rev-vdW-DF2 2 of 7 starts of Si2H6* didn't stay as they were. The lowest of those became SiH3SiH2* + H*, 0.70 eV below the given state, which may be short-lived.", "On PET-MAD 9 of 56 starts of Si2H6* broke up, so it may split where it reaches the slab, as most of those starts put it in a ready hole in the layer. Its state is only the lowest that stayed whole.", "In rev-vdW-DF2 2 of 3 starts of Si2H6* on the clean face didn't stay as they were. The lowest of those became 2 SiH* + 4 H*, 3.87 eV below the given state, which may be short-lived.", "On PET-MAD 40 of 40 starts of Si2H6* on the clean face broke up, so it may split as it lands. Its state is only the lowest that stayed whole."]}, "run_times": ["a search for a fragment's layers with the learned potential PET-MAD (92 atoms): 1,956 s on 16 vCPUs (AMD EPYC).", "anneals by molecular dynamics, and relaxations with a learned potential, and not DFT (81 atoms): 141 s on one shared H100.", "relaxations with a learned potential, and not DFT, 2 runs (81 to 89 atoms): 2 to 3 s each on one shared H100.", "rev-vdW-DF2 relaxation of a slab in our DFT code, 12 runs (81 to 89 atoms): 82 to 840 s each on 16 vCPUs (AMD EPYC, Intel Xeon).", "rev-vdW-DF2 single point on a slab in our DFT code, with a search for lower electronic states, 8 runs (81 to 89 atoms): 56 to 750 s each on 16 vCPUs (AMD EPYC, Intel Xeon).", "a search for a fragment's poses with the learned potential PET-MAD (74 atoms): 221 s on 16 vCPUs (AMD EPYC).", "a search for a fragment's poses among spectators with the learned potential PET-MAD (89 atoms): 408 s on 16 vCPUs (AMD EPYC).", "a search for spectators' places around a held fragment with the learned potential PET-MAD (89 atoms): 288 s on 16 vCPUs (Intel Xeon).", "r²SCAN+rVV10 single point on a slab in our DFT code, with a search for lower electronic states, 4 runs (81 to 89 atoms): 195 to 301 s each on 16 vCPUs (AMD EPYC).", "optB88-vdW single point on a slab in our DFT code, with a search for lower electronic states, 4 runs (81 to 89 atoms): 59 to 120 s each on 16 vCPUs (AMD EPYC, Intel Xeon).", "RPBE single point on a slab in our DFT code, with a search for lower electronic states, 4 runs (81 to 89 atoms): 60 to 130 s each on 16 vCPUs (AMD EPYC, Intel Xeon).", "rev-vdW-DF2 force constants of an adsorbate by finite differences in our DFT code, 2 runs (89 atoms): 516 to 547 s each on 16 vCPUs (AMD EPYC, Intel Xeon).", "rev-vdW-DF2 relaxation with a molecule's height held in our DFT code, with the learned potential PET-MAD choosing the steps, 2 runs (89 atoms): 161 to 187 s each on 16 vCPUs (Intel Xeon)."]}